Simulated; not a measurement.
{"formula": "Mg2In9Sn", "space_group": "P4/mmm", "property": "orbital make-up of the electronic states", "method": {"name": "r²SCAN, with Löwdin's projections of the states", "program": "our DFT code", "known_error": "In our tests on 61 crystals, our DFT code and VASP agreed within 0.05 eV on a centre and 1 point on a share nine times in ten, but another choice of orbitals often changes a share by 10 to 60% of itself, and typically moves a centre by 0.1 eV, or by 0.3 for an early metal's d and 0.7 for a metal's p."}, "notes": ["Our DFT code projects the states on free atoms' orbitals, made orthogonal by Löwdin's method, and our own script averages over energy, so counts and shares are approximate.", "A shell's centre is the mean energy of the middle 80% of its filled states, over all its element's atoms, and its marks are the means around their 10% and 90% points. Its count includes its share of the bonds, so a formally empty shell has one too.", "Energies are from the Fermi level, and states are counted down to −17 eV. A shell may have gaps between its marks, so its centre is a mean and needn't be a level. Weight in a distant band can pull a mark far out, and the centre too.", "Densities of states are of both spins, and are converged to about 5%, except beside narrow peaks and in dips. Those at the Fermi level are averaged over about 0.1 eV, so beside a steep edge they take in its tail.", "The rest of the states lies in shells that aren't named, such as most elements' outer s, or in no orbital, as between the atoms. Most metals' empty p shells aren't projected on, so their neighbours' counts and shares take in part of that weight.", "These states are calculated without spin–orbit coupling, which would split In 5p and Sn 5p."], "structure": {"cell": {"a": 4.574, "c": 14.393}, "sites": [["Mg", "2g", 0, 0, 0.3388], ["In", "1c", 0.5, 0.5, 0], ["In", "2e", 0, 0.5, 0.5], ["In", "2h", 0.5, 0.5, 0.3384], ["In", "4i", 0, 0.5, 0.1751], ["Sn", "1a", 0, 0, 0]], "relaxed_in": "r²SCAN", "starting_structure": "a calculated one from the Alexandria database"}, "values": {"filled_shells": {"In 5s": {"electrons_per_atom": 1.3, "centre_eV": -4.77, "lower_mark_eV": -8.6, "upper_mark_eV": -1.0}, "In 5p": {"electrons_per_atom": 2.0, "centre_eV": -3.53, "lower_mark_eV": -7.9, "upper_mark_eV": -0.6}, "Sn 5s": {"electrons_per_atom": 1.6, "centre_eV": -6.38, "lower_mark_eV": -9.5, "upper_mark_eV": -1.7}, "Sn 5p": {"electrons_per_atom": 2.2, "centre_eV": -3.18, "lower_mark_eV": -7.3, "upper_mark_eV": -0.6}}, "states_at_the_fermi_level_per_eV_per_atom": 0.37, "mean_states_per_eV_per_atom_in_ranges_from_the_fermi_level": {"−1.5 to 0 eV": 0.42, "−0.3 to 0 eV": 0.39, "0 to 0.3 eV": 0.4, "0 to 1.5 eV": 0.45}, "shares_at_the_fermi_level_percent": {"In 5p": 56, "In 5s": 25, "Sn 5p": 8, "Sn 5s": 2, "the rest": 9}, "states_at_the_fermi_level_per_eV_per_atom_of_its_element": {"In 5s": 0.12, "In 5p": 0.28, "Sn 5s": 0.08, "Sn 5p": 0.35}}, "ground_state": {"method": "r²SCAN", "program": "our DFT code", "energy_above_hull_meV_per_atom": 59, "magnetic_order": "none"}, "notes_on_the_results": {"notes": ["Within 1.5 eV of the Fermi level the density of states, per eV and atom and averaged over about 0.1 eV, is highest (0.50) at +0.60 eV. Within 1.5 eV of the Fermi level it is lowest (0.37) at +0.05 eV."]}, "run_times": {"this_property": ["Our DFT code, r²SCAN single point with density of states (12 atoms, 192 k-points, 980-point k-mesh for the density of states): 21 s on 16 vCPUs (AMD EPYC)."]}}